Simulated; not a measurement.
{"formula": "Ba2Ag(BO3)2", "space_group": "C2/m", "property": "lattice thermal conductivity", "of": {"temperature_K": 600}, "method": {"name": "the phonons' Boltzmann equation with three-phonon, four-phonon and isotope scattering but none by spins, and wave-like tunnelling between branches, on forces from r²SCAN", "program": "The DFT code, phono3py 4.13 and FourPhonon 1.3, with our own scripts for the force constants", "known_error": "In our test of r²SCAN near 300 K on 7 crystals with such strongly damped phonons, it was typically a factor of 1.4 from the measured value, and mostly too low. None of those was a metal or a magnet, or held hydrogen."}, "notes": ["The crystal is taken as perfectly ordered, and any mixing of its elements on one kind of site, as in a solid solution, would usually lower the conductivity, and greatly if their masses differ widely.", "The conductivity is a mean over directions, for the perfect lattice as it is at 0 K, whether or not that survives to this temperature.", "The strongest bonds set the cubic forces' share, which says little of a loosely held atom.", "The carriers' medians are weighted by the heat that each mode carries, and that of the free path needn't be the product of the other two. These medians follow whichever modes still carry the heat, so more scattering can raise them.", "The carriers' speed along a direction is only its part that way, and the figures that name no direction are of the mean.", "Branches are counted from the lowest at each wavevector.", "The phonons' mesh has 810 wavevectors, and a listed mode's share of the heat is that of all its equivalent wavevectors together. The modes nearest Γ also stand for the longer waves that the mesh misses, so their shares, and those of the lowest frequencies, depend on the mesh. The four-phonon rates are sampled at random, so the lifetime and share of a mode that is scattered mostly that way can be far off.", "Tunnelling between branches is in the conductivity, and is left out of the shares of the heat and of the medians.", "An element's sites are numbered in the order in which the structure lists them.", "The heat capacity and the diffusivity too are the vibrations' alone.", "Wavevectors q are in the reciprocal axes of the conventional cell.", "The remaining notes are on the crystal's structure and ground state.", "r²SCAN can choose the wrong magnetic order, or give one to a crystal that really has none."], "caution": "Some of these results are doubtful; see the notes after them.", "structure": {"cell": {"a": 10.589, "b": 5.175, "c": 6.362, "beta": 115.41}, "sites": [["Ag", "2a", 0, 0, 0], ["Ba", "4i", 0.1963, 0, 0.7003], ["B", "4i", 0.4809, 0, 0.2366], ["O", "4i", 0.3404, 0, 0.1605], ["O", "8j", 0.0594, 0.2729, 0.2813]], "relaxed_in": "r²SCAN", "starting_structure": "a calculated one from the Alexandria database"}, "values": {"conductivity_W_per_m_K": 1.6, "conductivity_by_axis_W_per_m_K": {"a": 0.96, "b": 2.1, "c": 1.5}, "principal_conductivities_W_per_m_K": [0.96, 1.6, 2.1], "isotopically_pure_conductivity_W_per_m_K": 1.6, "conductivity_in_100_nm_grains_W_per_m_K": 1.4, "conductivity_by_axis_within_one_100_nm_grain_W_per_m_K": {"a": 0.86, "b": 1.9, "c": 1.3}, "frequency_below_which_heat_is_carried_in_100_nm_grains_cm-1": {"50%": 57, "90%": 274}, "percent_of_heat_by_the_lowest_three_branches_in_100_nm_grains": 66, "lattice_thermal_diffusivity_mm2_per_s": 0.61, "isochoric_heat_capacity_MJ_per_m3_K": 2.55, "heat_carriers": {"median_free_path_nm": 7.8, "median_speed_km_per_s": 2.2, "median_lifetime_ps": 3.4, "percent_of_heat_capacity_that_carries_half_the_heat": 1.2}, "heat_carriers_along_the_best_direction": {"median_speed_km_per_s": 1.9, "median_lifetime_ps": 2.1, "percent_of_heat_capacity_that_carries_half_the_heat": 1.4}, "heat_carriers_along_the_worst_direction": {"median_speed_km_per_s": 1.4, "median_lifetime_ps": 3.3, "percent_of_heat_capacity_that_carries_half_the_heat": 0.59}, "frequency_below_which_heat_is_carried_cm-1": {"50%": 50, "90%": 262}, "percent_of_heat_by_frequency_cm-1": {"0 to 50": 47, "50 to 100": 30, "100 to 150": 8, "150 to 200": 2, "200 to 250": 2, "250 to 300": 3, "300 to 350": 3, "over 350": 3}, "percent_of_heat_by_branch": {"1": 19, "2": 26, "3": 26, "4": 4, "5": 2, "6": 3, "7 to 33": 21}, "modes_that_carry_the_most_heat": [{"branch": 3, "at": "q = (0, 0, 1/9)", "equivalent_wavevectors": 2, "frequency_cm-1": 31, "speed_km_per_s": 4.7, "lifetime_ps": 15, "percent_of_heat": 3.0}, {"branch": 1, "at": "q = (0, 0, 1/9)", "equivalent_wavevectors": 2, "frequency_cm-1": 12, "speed_km_per_s": 1.9, "lifetime_ps": 79, "percent_of_heat": 2.6}, {"branch": 3, "at": "q = (0, 1/9, 1/9)", "equivalent_wavevectors": 4, "frequency_cm-1": 50, "speed_km_per_s": 5.0, "lifetime_ps": 5.8, "percent_of_heat": 2.4}, {"branch": 3, "at": "q = (1/5, 0, 0)", "equivalent_wavevectors": 2, "frequency_cm-1": 29, "speed_km_per_s": 4.0, "lifetime_ps": 15, "percent_of_heat": 2.2}, {"branch": 3, "at": "q = (1/5, 1/9, −1/9)", "equivalent_wavevectors": 4, "frequency_cm-1": 48, "speed_km_per_s": 5.0, "lifetime_ps": 4.7, "percent_of_heat": 2.0}, {"branch": 2, "at": "q = (1/5, 1/9, 0)", "equivalent_wavevectors": 4, "frequency_cm-1": 26, "speed_km_per_s": 2.5, "lifetime_ps": 18, "percent_of_heat": 1.9}, {"branch": 3, "at": "q = (0, 1/9, 0)", "equivalent_wavevectors": 2, "frequency_cm-1": 43, "speed_km_per_s": 5.5, "lifetime_ps": 5.7, "percent_of_heat": 1.9}, {"branch": 3, "at": "q = (1/5, 1/9, 0)", "equivalent_wavevectors": 4, "frequency_cm-1": 47, "speed_km_per_s": 4.8, "lifetime_ps": 4.3, "percent_of_heat": 1.6}], "heat_capacity_weighted_anharmonic_linewidth_percent_of_frequency": 6.4, "that_linewidth_without_four_phonon_scattering_percent": 4.0, "cubic_forces_at_classical_thermal_displacements_percent_of_harmonic": 22, "four_phonon_percent_of_heat_carrying_phonons_scattering": 19, "tunnelling_percent_of_conductivity": 19}, "ground_state": {"method": "r²SCAN", "program": "dft", "energy_above_hull_meV_per_atom": 0, "magnetic_order": "antiferromagnetic"}, "notes_on_the_results": {"notes": ["The force constants were fitted to the forces in 64 randomly displaced supercells, without the long-range forces of Born charges, which couldn't be calculated.", "The direction of the lowest principal value lies 1° from a.", "The forces are those of the antiferromagnetic state that was calculated, at 0 K. Its spins then have less symmetry than the crystal, so the fit averages the force constants over their domains, and misses the harmonic forces by 1.3%. Heat that the spins carry is left out, and so is their scattering of phonons. That scattering would lower the lattice's part, above all where the spins are disordered. In our test at 300 K, MnF₂, MnO and MnTe, and NiO and Fe₂O₃ with a U, came out at 0.7 to 1.4 times their measured conductivities, but Cr₂O₃ at 3.4 times.", "The conductivity would be 22% higher without four-phonon scattering, and 1% lower in the relaxation-time approximation.", "Our own correction for the longest sound waves, which phono3py's mesh samples poorly, gives 10% of the conductivity.", "The grains' walls are taken to scatter every phonon. The conductivity in grains includes 0.30 W/(m K) of tunnelling, which was calculated again with the walls' scattering added to the modes' widths. The values by axis within one grain include tunnelling.", "Tunnelling isn't calculated again for the mean values without four-phonon scattering and with one isotope of each element, but is held at 0.30 W/(m K).", "By the fitted force constants, the lowest optical mode at Γ is 83 cm⁻¹, moving the atoms mostly along a, with 71% of its kinetic energy on Ba and 24% on O (14% on O2); and the lowest mode of the waves that double the cell, at q = (0, 0, 1/2), is 52 cm⁻¹, moving the atoms mostly along a, with 45% of its kinetic energy on Ba, 34% on Ag and 17% on O (10% on O2). A mode can be low because its atoms are heavy, so these shares needn't show which atom is held most loosely.", "At 600 K its phonons are strongly damped. Heat then also shifts their frequencies, which is left out, and can change the value by a third or more.", "A separate calculation of its harmonic spectrum, by frozen waves, found no imaginary mode at its own wavevectors.", "The remaining notes are on the crystal's structure and ground state.", "Without a U, the gap in r²SCAN of a compound with moments on an open d shell can be several times too narrow."]}, "run_times": {"this_property": ["Drawing of randomly displaced supercells: 2 s on 4 vCPUs (AMD EPYC).", "r²SCAN single point, 68 runs (spin-polarised): from 18 s (66 atoms, 2×2×2 k-mesh) to 1.8 min (110 atoms, 12 k-points) on 16 vCPUs (AMD EPYC), summing to 41 min.", "PBEsol+U single point, 4 runs (22 atoms, spin-polarised): from 10 s (18 k-points, light settings) to 21 s (36 k-points) on 4 vCPUs (AMD EPYC), summing to 61 s.", "PBEsol+U single point, 2 runs (22 atoms, spin-polarised): 23 s (140 k-points) and 28 s (144 k-points) on 16 vCPUs (AMD EPYC).", "PBEsol+U search for the lowest filling of the orbitals, 2 runs (22 atoms, 8 k-points, spin-polarised, light settings): 7 to 10 s each on 4 vCPUs (AMD EPYC).", "PBEsol+U relaxation (22 atoms, 64 k-points, spin-polarised, 7 steps): 28 s on 16 vCPUs (AMD EPYC).", "PBEsol+U single point with band energies, 3 runs (22 atoms, 140 k-points, spin-polarised): from 17 s (bands at 15 k-points) to 38 s (bands at 227 k-points) on 16 vCPUs (AMD EPYC), summing to 81 s.", "PBEsol+U DFPT permittivity and Born charges with their ground state, 2 runs (22 atoms, spin-polarised): 10 min (140 k-points, 1,120-point k-mesh for the field's response in a reduced basis) and 55 min (540 k-points) on 32 vCPUs.", "phono3py and FourPhonon, phonon Boltzmann transport with three-phonon scattering and randomly sampled four-phonon processes, after a fit of force constants to given forces (11 atoms, 810 three-phonon q-points): 5.5 min on 16 vCPUs (AMD EPYC).", "Together these used 48 vCPU-hours."]}}